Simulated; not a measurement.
{"formula": "WRu4Ga3", "space_group": "R-3m", "property": "plasma frequency and Fermi velocity", "method": {"name": "r²SCAN", "program": "The DFT code and BoltzTraP2 26.3.1", "known_error": "In our tests on 28 metals, its plasma frequencies missed the measured ones by 13% in the median and were mostly too high, most of all in the magnets Fe and FeSn, at 1.7 and 2.6 times the measured."}, "notes": ["BoltzTraP2 interpolated the bands from 213 irreducible k-points. The sums over the Fermi surface are at 300 K, without spin–orbit coupling. The plasma frequency is Drude's, unscreened. All electrons are taken to have one mean free path λ, which isn't calculated. Correlations that make electrons heavier are left out."], "values": {"plasma_frequency_eV": 3.51, "rms_fermi_velocity_1e5_m_per_s": 4.63, "resistivity_times_mean_free_path_1e-16_ohm_m2": 19.1, "lowest_plasma_frequency_eV": 2.96, "highest_plasma_frequency_eV": 3.75, "resistivity_times_mean_free_path_along_best_axis_1e-16_ohm_m2": 16.8, "resistivity_times_mean_free_path_along_worst_axis_1e-16_ohm_m2": 26.1}, "structure": {"cell": {"a": 4.295, "c": 20.813}, "sites": [["W", "3a", 0, 0, 0], ["Ru", "6c", 0, 0, 0.1241], ["Ru", "6c", 0, 0, 0.3745], ["Ga", "3b", 0, 0, 0.5], ["Ga", "6c", 0, 0, 0.2496]], "relaxed_in": "r²SCAN", "starting_structure": "a calculated one from the Alexandria database"}, "ground_state": {"method": "r²SCAN", "program": "dft", "energy_above_hull_meV_per_atom": 0, "magnetic_order": "none"}, "notes_on_the_results": {"notes": ["The plasma frequency is 3.75 eV in the ab plane and 2.96 along c, with a root mean square of 3.51. On their own k-mesh, these sums have 0.30 states per eV and atom at the Fermi level.", "The resistivity times λ is 16.8 × 10⁻¹⁶ Ω m² in the ab plane and 26.1 along c, with a harmonic mean of 19.1."]}, "run_times": {"this_property": ["r²SCAN single point with band energies (8 atoms, 500 k-points, bands at 98 k-points): 21 s on 4 vCPUs (AMD EPYC).", "r²SCAN single point with band energies, 2 runs (8 atoms, 500 k-points): 10 s (bands at 213 k-points) and 12 s (bands at 320 k-points) on 16 vCPUs (AMD EPYC).", "BoltzTraP2, band interpolation and Boltzmann transport, 2 runs (8 atoms, 4 bands): 5 s (98 irreducible k-points) and 5 s (213 irreducible k-points) on 4 vCPUs (AMD EPYC).", "Together these used 7.9 vCPU-minutes."]}}